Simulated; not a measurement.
{"formula": "Ga4SnO7", "space_group": "Pmn2_1", "property": "effective masses", "method": {"name": "r²SCAN without spin–orbit coupling or phonons, as the bare bands' conductivity masses, averaged over each edge's carriers at 300 K", "program": "The DFT code and BoltzTraP2 26.3.1", "known_error": "We have no test on bands as narrow as its holes', whose masses depend strongly on the functional, and whose real carriers often hop as small polarons, while in our tests the electrons' masses of 12 semiconductors were 8% off HSE06's."}, "notes": ["A carrier's mass is the harmonic mean over directions.", "The distance to the next band is the least at one k-point, among the states within 0.1 eV of the edge.", "Coordinates of k are in the reciprocal axes of the conventional cell.", "The remaining notes are on the crystal's structure and ground state.", "The gap in r²SCAN is typically 20 to 30% too narrow, by our tests."], "structure": {"cell": {"a": 12.953, "b": 5.329, "c": 5.065}, "sites": [["Ga", "4b", 0.1195, 0.1704, 0], ["Ga", "4b", 0.2441, 0.681, 0.0185], ["Sn", "2a", 0, 0.6689, 0.3467], ["O", "2a", 0, 0.329, 0.1061], ["O", "4b", 0.1188, 0.8344, 0.0965], ["O", "4b", 0.1425, 0.1784, 0.651], ["O", "4b", 0.2253, 0.3591, 0.1608]], "relaxed_in": "r²SCAN", "starting_structure": "a calculated one from the Alexandria database"}, "values": {"electron_mass_mₑ": 0.76, "electron_masses_by_direction_mₑ": {"along c": 0.53, "along b": 0.67, "along a": 1.8}, "electron_density_of_states_mass_mₑ": 0.85, "effective_density_of_conduction_states_at_300_K_per_cm3": 2e+19, "conduction_bottom_at": "Γ", "distance_to_the_next_conduction_band_eV": 0.09, "hole_mass_mₑ": 3.0, "hole_masses_by_direction_mₑ": {"along b": 2.0, "along a": 4.0, "along c": 4.0}, "hole_density_of_states_mass_mₑ": 2.9, "effective_density_of_valence_states_at_300_K_per_cm3": 1.3e+20, "valence_top_at": "zone-boundary point k = (0, 0.5, 0)", "distance_to_the_next_valence_band_eV": 0.0}, "ground_state": {"method": "r²SCAN", "program": "dft", "energy_above_hull_meV_per_atom": 95, "magnetic_order": "none"}, "run_times": {"this_property": ["r²SCAN single point with band energies, 6 runs (24 atoms, 36 k-points): from 12 s (bands at 26 k-points) to 68 s (bands at 320 k-points) on 16 vCPUs (AMD EPYC), summing to 3.7 min.", "BoltzTraP2, band interpolation and Boltzmann transport (24 atoms, 4 bands, 416 irreducible k-points): 14 s on 4 vCPUs (Intel Xeon).", "Together these used 60 vCPU-minutes."]}}